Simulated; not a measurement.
{"formula": "Sc3CoPd2", "space_group": "P4/mmm", "property": "magnetic ground state among collinear orders", "method": {"name": "r²SCAN", "program": "dft", "known_error": "On metals of V to Ni other than oxides and halides in our tests, it told rightly whether a magnet has a net moment or is an antiferromagnet in 82 of 96, made strong magnets' net moments 14% too large on average, and gave moments to 13 of 22 that have no magnetic order. Its competing phases and elements may have used one too. Put on one zero, their energies agreed within 0.13 meV per atom in nine of ten, but about one magnetic run in fifty ended in another state."}, "notes": ["The moments are spins alone, and a site's is that within a sphere whose radius is about 0.4 of its atom's shortest bond.", "A label such as Sc2 counts that element's sites, in the structure's order.", "r²SCAN puts the magnetic metals Cr, Fe and Co too low in energy beside many of their compounds, so one that has been made can seem unstable, most of all where that element is among its competing phases.", "Plain r²SCAN's moments in the antiferromagnetic metals that we tested were about right where the measured ones are large, but 1 to 2 μB too high where those are about 2 μB or less. Plain r²SCAN also gives moments, small or large, to many metals that have no magnetic order."], "caution": "Some of these results are doubtful; see the notes after them.", "structure": {"cell": {"a": 3.233, "c": 9.834}, "sites": [["Sc", "1a", 0, 0, 0], ["Sc", "2g", 0, 0, 0.3446], ["Co", "1d", 0.5, 0.5, 0.5], ["Pd", "2h", 0.5, 0.5, 0.1675]], "relaxed_in": "r²SCAN", "starting_structure": "a calculated one from the Alexandria database"}, "values": {"magnetic_order": "antiferromagnetic", "kind_of_order_is_decided_in_this_method": true, "net_moment_μB_per_formula_unit": 0.0, "site_moments_μB": {"Sc2": [0.18, -0.18], "Co": [1.42, -1.42], "Pd": [0.03, -0.03]}, "list_of_orders": [{"order": "parallel spins", "energy_meV_per_magnetic_atom": 0}, {"order": "spins opposed in none of the Co–Co pairs at 3.27 Å, none at 4.63 Å and half at 9.61 Å", "energy_meV_per_magnetic_atom": 10.7}, {"order": "the ground state's order (spins opposed in none of the Co–Co pairs at 3.27 Å, none at 4.63 Å and all at 9.61 Å)", "energy_meV_per_magnetic_atom": 14.4}, {"order": "spins opposed in half of the Co–Co pairs at 3.27 Å, all at 4.63 Å and none at 9.61 Å", "energy_meV_per_magnetic_atom": 92}, {"order": "spins opposed in all of the Co–Co pairs at 3.27 Å, none at 4.63 Å and none at 9.61 Å", "energy_meV_per_magnetic_atom": 174}]}, "ground_state": {"method": "r²SCAN", "program": "dft", "energy_above_hull_meV_per_atom": 6}, "notes_on_the_results": {"notes": ["By their coarse meshes of k-points, the list's energies can be several meV off.", "Spins are parallel out to 9.70 Å, and opposed in all of the Co–Co pairs at 9.83 Å and in none at 10.22 Å. The spins form alternating (001) layers, 9.8 Å apart.", "This is the lowest state found from nine collinear starts. The list's distances and energies, per Co, are from rougher runs with fewer k-points, on the structure relaxed from parallel spins. With the two compared states relaxed and with the full k-points, this state lies 16.5 meV per Co below parallel spins. The list leaves out further states, from +110 up.", "This order ends lower than in the list, after a relaxation that strains the crystal by up to 2.3%."]}}